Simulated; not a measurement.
{"formula": "Mg3Cu4Ge4", "space_group": "Immm", "property": "electric field gradients and quadrupole couplings", "method": {"name": "r²SCAN", "program": "dft", "known_error": "In our tests on 74 crystals, 83 quadrupole couplings of various elements lay typically 10% from the measured ones, and within 25% four times in five, though small ones can be far off."}, "notes": ["The gradients are for atoms at rest. Vzz is the tensor's principal value of largest size. A coupling is the size of eQVzz/h, for the isotope's tabulated quadrupole moment Q (Stone, IAEA, INDC(NDS)-0833, 2021). A site's number counts its element's sites in the structure's order."], "caution": "Some of these results are doubtful; see the notes after them.", "values": {"sites": {"Mg1": {"Vzz_1e21_V_per_m2": 0.42, "asymmetry": 0.07, "isotope": "25Mg", "quadrupole_coupling_size_MHz": 2.04, "highest_NQR_line_MHz": 0.612}, "Mg2": {"Vzz_1e21_V_per_m2": 0.58, "asymmetry": 0.09, "isotope": "25Mg", "quadrupole_coupling_size_MHz": 2.79, "highest_NQR_line_MHz": 0.834}, "Cu": {"Vzz_1e21_V_per_m2": -1.61, "asymmetry": 0.6, "Vzz_axis": "at 32° to its shortest bond (to Ge)", "isotope": "63Cu", "quadrupole_coupling_size_MHz": 8.54, "highest_NQR_line_MHz": 4.52}, "Ge1": {"Vzz_1e21_V_per_m2": -5.21, "asymmetry": 0.28, "isotope": "73Ge", "quadrupole_coupling_size_MHz": 24.7, "highest_NQR_line_MHz": 4.09}, "Ge2": {"Vzz_1e21_V_per_m2": -4.27, "asymmetry": 0.81, "isotope": "73Ge", "quadrupole_coupling_size_MHz": 20.2, "highest_NQR_line_MHz": 3.19}}}, "structure": {"cell": {"a": 4.016, "b": 6.726, "c": 12.995}, "sites": [["Mg", "2a", 0, 0, 0], ["Mg", "4j", 0.5, 0, 0.3755], ["Cu", "8l", 0, 0.3082, 0.3237], ["Ge", "4h", 0, 0.1891, 0.5], ["Ge", "4i", 0, 0, 0.2218]], "relaxed_in": "r²SCAN", "starting_structure": "a calculated one from the Alexandria database"}, "ground_state": {"method": "r²SCAN", "program": "dft", "energy_above_hull_meV_per_atom": 58, "magnetic_order": "none"}, "notes_on_the_results": {"notes": ["At Cu, a coarser mesh of k-points changes the gradient by 6%.", "By Löwdin's projections, Cu's d orbitals hold 9.73 electrons, and dxy + dx²−y² − (dxz + dyz)/2 − dz² is +0.01, with z along the axis of Vzz. These counts move charge from anions to cations, so they compare only between sites with like neighbours, and to about 0.03 electron. A positive imbalance makes Vzz more positive, but uneven p orbitals, which aren't counted, often outweigh it.", "At Mg1, Mg2, Ge1 and Ge2, a coarser mesh of k-points may change the gradient by up to a quarter, or by 0.04 × 10²¹ V/m² where it is small.", "Where the asymmetry is near 1, Vzz's sign and axis say little."]}, "run_times": {"this_property": ["r²SCAN single point with electric field gradients (11 atoms, 1,080 k-points): 16 s on 16 vCPUs (AMD EPYC).", "r²SCAN single point with electric field gradients (11 atoms, 480 k-points): 25 s on 4 vCPUs (AMD EPYC).", "r²SCAN single point (11 atoms, 480 k-points): 37 s on 4 vCPUs (AMD EPYC).", "Together these used 8.4 vCPU-minutes."]}}